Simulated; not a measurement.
{"material": "amorphous SiO₂/largely crystalline HfO₂ with an oxide layer of 75% Po and 25% Lu", "family": "dipole layers between amorphous silica and largely crystalline hafnia", "design": {"dopant": "Lu", "codopant": "Po", "share": 75}, "added_cations_1e14_per_cm2": {"Lu": 1.81, "Po": 5.44}, "method": "Learned potentials made this structure. NEP89 quenched the two films, and PET-MAD relaxed them, and then, with every mass set to 25 u, melted the middle of the stack at 5000 K, held it at 3200 K for 4.5 ps, cooled it to 1400 K in 9 ps and then to 100 K, and relaxed it. r²SCAN at 500 eV (PAW, Γ point, dipole correction) then relaxed it for up to 12 steps, towards 0.12 eV/Å. Atoms tagged 0 stayed where the potentials put them, and those tagged 2 moved as one body. The undoped stacks' and crystalline oxides' values were calculated beforehand in the DFT code, with the same PAW files. A threshold shift is the vacuum step of a blank, which is the same stack with a layer of HfO₂, less this stack's.", "check_against_measurements": "This method missed its check: for six elements, differences between mean shifts were 0.32 V off, where 0.25 was allowed and predicting no change gives 0.44. That supports a large change's direction, and not its size. The other quantities are unchecked. No measured shift was compared for Lu. No measured shift was compared for Po.", "limits": "There is no silicon channel, gate metal or fixed charge, and the layer was put at the interface by hand. The potentials have no explicit long-range electrostatics. PET-MAD's energies favour large dipoles more than r²SCAN's do, so it probably exaggerates differences between layers. The slab's free faces can set its gap. The melt's height is fixed by an assumed volume for each oxide, which the added thickness mostly repeats.", "note": "This is one small glass. Its step scatters from glass to glass by 0.6 to 1.2 V, depending on the layer, so only the mean of many is a prediction. A state's shares are as the DFT code divides it among the atoms, and another division would give other shares.", "zero_of_the_shifts": "The blank only adds HfO₂ to HfO₂, which should shift nothing, yet its vacuum step lies 0.26 ± 0.05 V from that of the stack with no layer, for an unknown cause. So the zero of these shifts is unsure by about that much, and those from the blank were mostly more negative than the measured ones.", "threshold_shift_of_all_cells_V": {"mean": -0.796, "standard_error": 0.071, "cells": 125, "mean_from_the_stack_with_no_layer": -0.527}, "r2SCAN": {"vacuum_step_hafnia_less_silica_eV": -0.824, "slab_gap_eV": 2.918, "highest_filled_state_shares": {"O": 0.92, "Si": 0.0, "Hf": 0.05, "Po": 0.01, "Lu": 0.02}, "lowest_empty_state_shares": {"O": 0.44, "Si": 0.04, "Hf": 0.0, "Po": 0.51, "Lu": 0.0}, "threshold_shift_V": -0.527, "largest_force_left_eV_per_angstrom": 0.118, "dopants": {"Lu": {"effective_coordination_number": 4.86, "oxygen_bond_angstrom": 2.175, "share_of_its_oxygens_on_Si": 0.3, "share_of_its_oxygens_on_Hf": 0.7}, "Po": {"effective_coordination_number": 3.73, "oxygen_bond_angstrom": 2.085, "share_of_its_oxygens_on_Si": 0.35, "share_of_its_oxygens_on_Hf": 0.65}}, "Si_O_Si_bridges": 41, "oxygens_on_one_Si": 14, "O_O_bonds": 0}, "structure_from_the_learned_potentials": {"cell_angstrom": [10.5, 10.5, 29.0], "elements": "O O O O Si O O Si O Si O Si O O O O O Si Si O O Si Si Si O Si O O O Si O O O Si Si O O O Si O Si O O Si O Si O O Si O O O O O Si O O O O O O Si O Si Si O O O Si O O Si O O Hf O O O O O Hf O Hf Hf O O O Hf Hf O Hf Hf O O Hf Hf O O O O O O O O O Hf O O Hf Hf O O O O O O O Hf O O O Hf Hf Hf O Hf Hf O O O Hf O O O Hf O O O Hf O Hf O Hf O O O O O O O Po Po Po O Po O Po O O O O Lu Lu O O Po O", "tags": "11101010110011101010101001111111010100000111000000000001100111001111000111221212221211212222211111112212122121221211212111211122221221122111212211111111111111111111111", "positions_angstrom": [[3.433, 2.558, 12.503], [7.635, 8.167, 9.54], [0.615, 1.634, 9.636], [5.884, 2.443, 5.318], [9.945, 2.589, 10.271], [0.564, 1.267, 5.233], [4.961, 4.289, 11.199], [8.22, 1.629, 8.118], [8.903, 5.961, 8.967], [4.018, 5.294, 10.336], [4.979, 0.571, 7.084], [3.121, 4.092, 7.501], [6.416, 7.951, 12.039], [1.018, 6.262, 8.817], [10.311, 6.412, 11.135], [8.508, 2.124, 5.079], [8.95, 8.579, 11.723], [9.2, 8.319, 5.696], [1.4, 7.844, 8.769], [8.0, 7.351, 5.09], [5.658, 1.095, 9.544], [5.835, 0.018, 8.337], [7.448, 8.671, 11.102], [1.862, 1.843, 8.596], [3.276, 1.653, 5.45], [4.35, 7.772, 8.89], [8.548, 2.106, 9.615], [3.424, 4.758, 8.932], [2.621, 3.749, 15.443], [9.28, 4.433, 16.783], [10.411, 4.066, 9.849], [8.982, 0.213, 15.372], [7.012, 6.582, 7.367], [10.297, 5.648, 9.706], [3.934, 6.487, 5.988], [2.862, 8.22, 9.409], [9.583, 1.3, 7.315], [5.411, 6.386, 5.294], [4.66, 1.943, 6.268], [0.157, 7.94, 5.046], [6.974, 6.236, 5.765], [0.893, 8.474, 12.439], [3.075, 1.744, 9.696], [4.956, 3.26, 12.466], [1.915, 0.639, 7.504], [9.534, 1.0, 5.712], [1.792, 3.168, 7.633], [2.84, 7.321, 5.129], [8.152, 7.243, 8.327], [7.395, 0.229, 7.93], [2.162, 9.77, 5.243], [4.149, 7.168, 7.43], [7.429, 4.682, 5.447], [3.195, 5.057, 6.213], [1.643, 8.293, 5.626], [7.129, 10.285, 11.148], [4.88, 6.644, 9.919], [9.048, 9.944, 5.444], [7.467, 2.858, 7.36], [5.215, 3.799, 13.958], [2.745, 5.667, 11.24], [5.865, 0.766, 11.113], [4.41, 3.12, 7.357], [1.981, 0.748, 5.858], [1.2, 3.032, 15.544], [0.361, 8.6, 9.787], [5.304, 9.07, 8.777], [6.026, 2.092, 12.022], [7.337, 3.072, 5.752], [9.196, 7.953, 7.298], [1.437, 8.235, 7.223], [10.382, 8.034, 11.264], [6.933, 1.743, 16.592], [9.19, 8.316, 18.277], [2.215, 0.5, 23.526], [0.463, 6.899, 23.95], [9.442, 0.922, 18.822], [2.218, 9.747, 21.942], [2.953, 7.148, 16.072], [5.716, 9.754, 21.938], [9.214, 0.501, 23.524], [5.716, 7.227, 22.139], [8.997, 9.672, 19.773], [5.715, 0.504, 23.522], [7.413, 3.247, 20.258], [4.451, 0.002, 11.557], [5.715, 1.977, 22.132], [7.356, 1.725, 18.711], [7.466, 8.341, 22.422], [7.466, 4.458, 23.895], [5.715, 5.753, 23.527], [0.467, 3.086, 22.424], [3.966, 4.458, 23.898], [5.131, 8.747, 16.145], [4.286, 7.134, 17.628], [0.495, 2.157, 18.583], [7.195, 10.126, 18.122], [3.963, 3.461, 20.297], [4.524, 6.533, 13.587], [1.875, 3.728, 18.328], [0.465, 4.456, 23.895], [9.216, 7.222, 22.129], [4.957, 5.541, 16.461], [7.468, 6.901, 23.949], [7.505, 8.443, 20.398], [7.466, 3.091, 22.421], [2.215, 7.219, 22.136], [3.764, 0.666, 16.491], [3.964, 8.339, 22.426], [9.366, 4.833, 19.78], [7.466, 9.709, 23.897], [0.464, 9.706, 23.892], [9.564, 5.745, 17.693], [2.215, 1.97, 22.134], [2.9, 8.732, 17.997], [5.908, 7.876, 18.517], [3.963, 6.899, 23.954], [5.788, 4.561, 19.807], [9.216, 1.972, 22.134], [7.489, 5.689, 19.473], [5.139, 0.91, 19.095], [2.279, 4.831, 19.859], [3.965, 3.09, 22.424], [3.436, 5.554, 14.961], [3.963, 5.845, 19.208], [2.27, 9.499, 19.729], [2.215, 5.75, 23.527], [5.715, 4.505, 21.94], [3.965, 1.65, 23.95], [3.967, 9.708, 23.899], [6.967, 10.28, 16.013], [7.464, 1.651, 23.947], [9.213, 9.75, 21.939], [1.923, 6.258, 13.782], [5.928, 9.576, 19.78], [9.216, 4.499, 21.938], [0.465, 1.648, 23.953], [2.142, 0.925, 19.114], [3.098, 9.323, 15.878], [5.847, 3.382, 18.184], [9.215, 5.752, 23.521], [0.45, 8.929, 20.234], [0.466, 8.336, 22.421], [2.218, 4.498, 21.943], [7.922, 4.58, 15.961], [7.4, 0.513, 20.337], [7.854, 8.352, 15.687], [0.807, 2.3, 14.121], [0.546, 5.838, 19.985], [4.029, 8.765, 20.345], [7.797, 7.167, 17.503], [2.673, 0.971, 11.576], [2.883, 7.396, 12.469], [10.135, 0.1, 13.055], [3.775, 1.977, 18.046], [0.295, 3.243, 20.311], [9.367, 1.799, 13.747], [3.525, 9.123, 13.939], [1.026, 1.907, 16.682], [9.858, 2.492, 11.844], [10.47, 4.096, 15.76], [6.094, 3.689, 15.957], [5.632, 8.443, 13.945], [1.09, 9.51, 15.584], [6.374, 10.383, 14.19], [9.98, 9.078, 14.52], [9.206, 3.359, 18.076]]}, "structure_after_r2SCAN": {"cell_angstrom": [10.5, 10.5, 29.0], "elements": "O O O O Si O O Si O Si O Si O O O O O Si Si O O Si Si Si O Si O O O Si O O O Si Si O O O Si O Si O O Si O Si O O Si O O O O O Si O O O O O O Si O Si Si O O O Si O O Si O O Hf O O O O O Hf O Hf Hf O O O Hf Hf O Hf Hf O O Hf Hf O O O O O O O O O Hf O O Hf Hf O O O O O O O Hf O O O Hf Hf Hf O Hf Hf O O O Hf O O O Hf O O O Hf O Hf O Hf O O O O O O O Po Po Po O Po O Po O O O O Lu Lu O O Po O", "tags": "11101010110011101010101001111111010100000111000000000001100111001111000111221212221211212222211111112212122121221211212111211122221221122111212211111111111111111111111", "positions_angstrom": [[3.59, 2.645, 12.467], [7.67, 8.191, 9.528], [0.615, 1.634, 9.63], [5.884, 2.443, 5.318], [9.953, 2.594, 10.251], [0.564, 1.267, 5.233], [5.093, 4.332, 11.15], [8.22, 1.629, 8.118], [8.913, 5.973, 8.972], [4.083, 5.302, 10.32], [4.979, 0.571, 7.084], [3.121, 4.092, 7.501], [6.47, 7.958, 11.993], [1.043, 6.251, 8.8], [10.363, 6.398, 11.125], [8.508, 2.124, 5.079], [9.018, 8.567, 11.734], [9.2, 8.319, 5.696], [1.418, 7.835, 8.762], [8.0, 7.351, 5.09], [5.675, 1.096, 9.544], [5.835, 0.018, 8.337], [7.523, 8.686, 11.089], [1.862, 1.843, 8.596], [3.276, 1.653, 5.45], [4.359, 7.778, 8.882], [8.548, 2.104, 9.616], [3.445, 4.756, 8.934], [2.887, 3.745, 15.375], [9.583, 4.508, 16.731], [10.416, 4.064, 9.802], [9.205, 0.27, 15.348], [7.012, 6.582, 7.367], [10.315, 5.646, 9.688], [3.934, 6.487, 5.988], [2.873, 8.213, 9.414], [9.583, 1.3, 7.315], [5.411, 6.386, 5.294], [4.66, 1.943, 6.268], [0.157, 7.94, 5.046], [6.974, 6.236, 5.765], [1.006, 8.454, 12.379], [3.079, 1.75, 9.703], [5.132, 3.314, 12.423], [1.915, 0.639, 7.504], [9.534, 1.0, 5.712], [1.792, 3.168, 7.633], [2.84, 7.321, 5.129], [8.152, 7.243, 8.327], [7.395, 0.229, 7.93], [2.162, 9.77, 5.243], [4.149, 7.168, 7.43], [7.429, 4.682, 5.447], [3.195, 5.057, 6.213], [1.643, 8.293, 5.626], [7.213, 10.294, 11.12], [4.924, 6.658, 9.891], [9.048, 9.944, 5.444], [7.467, 2.858, 7.36], [5.451, 3.843, 13.902], [2.846, 5.688, 11.262], [5.956, 0.782, 11.105], [4.41, 3.12, 7.357], [1.981, 0.748, 5.858], [1.46, 3.042, 15.467], [0.365, 8.585, 9.76], [5.311, 9.072, 8.771], [6.168, 2.123, 11.975], [7.337, 3.072, 5.752], [9.196, 7.953, 7.298], [1.437, 8.235, 7.223], [10.446, 8.021, 11.25], [7.198, 1.812, 16.509], [9.493, 8.426, 18.191], [2.54, 0.553, 23.472], [0.787, 6.952, 23.896], [9.723, 0.971, 18.744], [2.543, 9.8, 21.888], [3.145, 7.184, 16.095], [6.04, 9.807, 21.884], [9.539, 0.554, 23.47], [6.04, 7.28, 22.085], [9.334, 9.73, 19.732], [6.04, 0.557, 23.468], [7.708, 3.291, 20.186], [4.529, 0.058, 11.583], [6.04, 2.03, 22.078], [7.643, 1.768, 18.659], [7.791, 8.394, 22.368], [7.79, 4.511, 23.841], [6.04, 5.806, 23.473], [0.791, 3.139, 22.37], [4.291, 4.511, 23.844], [5.333, 8.746, 16.136], [4.555, 7.209, 17.586], [0.789, 2.189, 18.52], [7.42, 10.174, 18.039], [4.287, 3.494, 20.23], [4.663, 6.529, 13.56], [2.24, 3.72, 18.267], [0.79, 4.509, 23.841], [9.54, 7.275, 22.075], [5.193, 5.605, 16.4], [7.793, 6.954, 23.895], [7.834, 8.503, 20.328], [7.791, 3.144, 22.367], [2.54, 7.272, 22.082], [4.005, 0.707, 16.476], [4.289, 8.392, 22.372], [9.694, 4.889, 19.73], [7.79, 9.762, 23.843], [0.788, 9.759, 23.838], [9.862, 5.825, 17.623], [2.54, 2.022, 22.08], [3.171, 8.815, 17.958], [6.212, 7.894, 18.476], [4.288, 6.952, 23.9], [6.099, 4.618, 19.757], [9.541, 2.025, 22.08], [7.808, 5.747, 19.403], [5.43, 0.963, 19.071], [2.601, 4.857, 19.805], [4.289, 3.143, 22.37], [3.611, 5.604, 14.976], [4.275, 5.888, 19.171], [2.582, 9.568, 19.704], [2.54, 5.803, 23.473], [6.039, 4.558, 21.886], [4.289, 1.702, 23.896], [4.291, 9.761, 23.845], [7.182, 10.336, 15.963], [7.789, 1.704, 23.893], [9.538, 9.803, 21.885], [2.04, 6.3, 13.843], [6.232, 9.619, 19.726], [9.541, 4.552, 21.884], [0.79, 1.701, 23.899], [2.43, 0.984, 19.078], [3.289, 9.385, 15.873], [6.121, 3.458, 18.113], [9.54, 5.805, 23.467], [0.77, 8.983, 20.182], [0.791, 8.389, 22.367], [2.542, 4.551, 21.889], [8.212, 4.642, 15.92], [7.719, 0.559, 20.264], [8.076, 8.397, 15.635], [1.039, 2.317, 14.039], [0.879, 5.876, 19.9], [4.341, 8.813, 20.287], [8.089, 7.243, 17.51], [2.799, 1.063, 11.603], [2.995, 7.401, 12.506], [10.307, 0.138, 13.011], [4.068, 2.03, 18.029], [0.615, 3.294, 20.24], [9.597, 1.837, 13.737], [3.705, 9.092, 13.925], [1.276, 1.928, 16.611], [9.889, 2.551, 11.835], [10.753, 4.133, 15.693], [6.365, 3.767, 15.901], [5.812, 8.417, 13.957], [1.305, 9.559, 15.489], [6.548, 10.374, 14.145], [10.164, 9.128, 14.492], [9.53, 3.428, 18.014]]}, "run_times": ["melt and quench of 2 cells with the learned potential PET-MAD, 64 runs (167 atoms): 2,198 to 5,566 s each on 4 vCPUs (AMD EPYC, Intel Xeon).", "r²SCAN relaxation, 126 runs (167 atoms): 464 to 2,508 s each on 16 vCPUs (AMD EPYC, Intel Xeon).", "HSE06 single point, 4 runs (167 atoms): 649 to 1,400 s each on 16 vCPUs (AMD EPYC, Intel Xeon)."]}